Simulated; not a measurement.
{"formula": "VBr2", "space_group": "P-3m1", "property": "refractive index and optical absorption", "method": {"name": "r²SCAN+U+rVV10 by independent particles, moved to HSE06's gap, without excitons, local fields, phonons or spin–orbit coupling", "program": "dft", "known_error": "We have no test on magnets, and in our tests on 54 other crystals with direct gaps over 1.2 eV, it missed the refractive index measured below the gap by 3% on average."}, "notes": ["In a magnet one shift for all transitions is crude, and those within an ion's own shell, which colour many such crystals, are missing. Its magnetic order, with its orbitals, has less symmetry than the given structure, and so adds to any difference between polarisations. Domains, or warmth, would average that part out. Local fields would lower the index and the absorption most for light polarised perpendicular to its layers. In our tests on four layered semiconductors, that index less the one within the layers was 0.2 to 0.6 too high, so a large birefringence may be half the real one, and a small one many times too small or of the wrong sign.", "The onsets share the error of HSE06's gap. In our tests on 44 magnetic insulators of 3d metals, HSE06 missed the measured gap, mostly an edge of absorption, by 0.7 eV on average, and was usually too wide.", "The remaining notes are on the crystal's structure and ground state.", "A non-collinear magnetic order, of which none was calculated, may be lower.", "In our tests on five chlorides and bromides, the gap in r²SCAN with a U was up to 1.5 eV too narrow.", "r²SCAN+U+rVV10 can choose the wrong magnetic order, or give one to a crystal that really has none."], "caution": "Some of these results are doubtful; see the notes after them.", "structure": {"cell": {"a": 3.775, "c": 6.22}, "sites": [["V", "1a", 0, 0, 0], ["Br", "2d", "1/3", "2/3", 0.2415]], "relaxed_in": "r²SCAN+U+rVV10 (U = 1 eV on V)", "starting_structure": "a calculated one from the Materials Project"}, "values": {"refractive_index_at_long_wavelengths": 1.97, "electronic_permittivity": 3.87, "refractive_index_at_589_nm": 2.01, "refractive_index_at_589_nm_by_polarisation": {"across c": 2.04, "along c": 1.96}, "birefringence_at_long_wavelengths": 0.066, "birefringence_at_589_nm": 0.076, "abbe_number": 30, "onset_of_direct_absorption_at_1_per_μm_eV": 4.19, "onset_above_band_gap_eV": 0.09, "onset_of_direct_absorption_at_10_per_μm_eV": 5.37, "direct_absorption_at_589_nm_per_μm": 0, "efficiency_of_an_ideal_solar_cell_0.5_μm_thick_by_direct_absorption_percent": 0.0}, "ground_state": {"method": "r²SCAN+U+rVV10", "program": "dft", "energy_above_hull_meV_per_atom": 0, "magnetic_order": "antiferromagnetic"}, "notes_on_the_results": {"notes": ["Every transition is moved up by 1.03 eV, which makes the least direct gap 4.10 eV, as in HSE06. That is also its band gap.", "The transition across r²SCAN+U+rVV10's least direct gap is weak: its Kane energy 2|p|²/m is 0.02 eV, as a mean over polarisations (0.01 across c and 0.03 along c). The first transition at that point whose mean Kane energy is 1 eV or more lies 2.41 eV higher.", "The polarisations' onsets lie close together: their spread, from where one reaches 1 per μm to where all do, is 0.07 eV.", "Up to 11 eV, the mean ε₂, smoothed, has peaks of 0.67 at 4.5 eV, 1.5 at 5.5 eV, 5.9 at 7.7 eV and 5.5 at 10.3 eV.", "The order of its spins splits polarisations that the given structure makes alike, so the spread of the onsets is unsure, and the birefringence may owe something to that order.", "The remaining notes are on the crystal's structure and ground state.", "In its magnetic order, a distortion strains the crystal by up to 0.5% and shifts atoms by up to 0.03 Å, which is averaged out in the structure that is given."]}, "run_times": {"this_property": ["HSE06 single point with band energies (12 atoms, 18 k-points, bands at 9 k-points, spin-polarised): 33 s on 16 vCPUs (AMD EPYC).", "r²SCAN+U+rVV10 single point with independent-particle optics, 2 runs (12 atoms, 144 k-points, spin-polarised): 22 s (1 k-point for the optics, 45 empty bands) and 7.2 min (76 empty bands) on 16 vCPUs (AMD EPYC).", "Together these used 2.2 vCPU-hours."]}}